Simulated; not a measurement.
{"formula": "Y8CSe4S3", "space_group": "R-3m", "property": "optical response and colour of a metal", "method": {"name": "r²SCAN", "program": "dft", "known_error": "In our tests on 21 metals, its reflectance near 633 nm missed the measured one by 4 percentage points in the median, but by 19 to 28 in copper, TiN and AuAl₂, and in an earlier test by 38 in VN."}, "notes": ["The spectrum is that of independent particles, without local fields or spin–orbit coupling. The free electrons' damping isn't calculated, but taken as 0.1 eV. The transitions between bands are smeared by 0.1 eV, and their lifetimes, which would smooth peaks and dips, are left out.", "A reflectance is a flat surface's at normal incidence, and the colour is that of its mirror reflection in daylight. They and ε are means over polarisations. The film is free-standing and has that mean ε, and the sunlight is AM1.5G. The sphere is far smaller than the wavelength, and a value for a range is a mean over photon energy. The dip is the lowest clear local minimum from 390 to 750 nm, and its place is only rough.", "The lowest plasmon is taken as the first energy at which ε₁ rises through zero with an ε₂ under 2, or under 5 if that zero is sharp. The strongest peak of energy loss can lie far higher."], "values": {"unscreened_plasma_energy_of_free_electrons_eV": 2.95, "least_unscreened_plasma_energy_over_polarisations_eV": 2.57, "polarisation_of_plasmon_and_onset": "across c", "lowest_plasmon_eV": 2.33, "interband_onset_eV": null, "width_of_clear_window_above_plasmon_eV": 0.0, "reflectance_percent": {"450 nm": 22, "550 nm": 32, "633 nm": 55, "650 nm": 58}, "permittivity_at_633_nm": {"ε1": -3.2, "ε2": 5.0}, "dip_in_reflectance": {"wavelength_nm": 400, "reflectance_percent": 14}, "interband_ε2": {"0.5 eV": 50, "0.75 eV": 28, "1 eV": 19, "1.25 eV": 16, "1.5 eV": 13, "2 eV": 4.6, "3 eV": 2.8, "5 eV": 5.6}, "plasmonic_quality_−ε1/ε2_at_633_nm": 0.65, "colour_CIELAB": {"L*": 65, "a*": 19, "b*": 22, "C*": 29}, "sunlight_absorbed_by_an_opaque_piece_percent": 49, "daylight_through_a_10_nm_film_percent": 67, "width_of_hyperbolic_range_eV": 0.0, "absorption_of_a_small_sphere_in_water_um2_per_um3": {"400 to 700 nm": 33, "700 to 1350 nm": 8.3}, "mean_interband_ε2_from_800_to_2500_nm": 23}, "structure": {"cell": {"a": 7.867, "c": 19.739}, "sites": [["Y", "6c", 0, 0, 0.2573], ["Y", "18h", 0.154, 0.846, 0.0716], ["C", "3a", 0, 0, 0], ["Se", "3b", 0, 0, 0.5], ["Se", "9d", 0.5, 0, 0.5], ["S", "9e", 0.5, 0, 0]], "relaxed_in": "r²SCAN", "starting_structure": "a calculated one from the Alexandria database"}, "ground_state": {"method": "r²SCAN", "program": "dft", "energy_above_hull_meV_per_atom": 0, "magnetic_order": "none"}, "notes_on_the_results": {"notes": ["The free electrons' plasma energy is 2.95 eV (3.1 across c and 2.6 along c). The plasmon is given for light polarised across c, where the crystal conducts best. With the transitions between bands, the lowest plasmon lies at 2.33 eV, where that polarisation's ε₁ rises through zero and ε₂, with the free electrons' part, is 2.3. With such a loss a zero counts only if its width is under a fifth of its energy, and this one's width is 0.46 eV. By axis, the lowest plasmons are: 2.33 eV across c and none under 8 eV (a zero at 0.85 eV is too damped) along c.", "Up to 8 eV, the mean ε₂ of the transitions between bands has a local peak of 8.5 at 5.6 eV. For light polarised across c, the ε₂ of the transitions between bands is already over 1 at 0.3 eV, the lowest energy that is looked at, so no onset is given. It is over 1 at the plasmon, so no clear window, in which it would stay under 1, opens there.", "At 633 nm, by axis, ε is −3.9 + 3.2i across c and −1.9 + 8.5i along c. Depending on the polarisation, it reflects 60% across c and 45% along c, a contrast of 15 points.", "Between 0.5 and 5 eV, a small sphere of it in water absorbs with its most prominent peak at 2.04 eV, where its cross-section for each volume is 57 μm² per μm³ and ε is −2.9 + 2.9i for the polarisation that absorbs most. The sphere's plasmon needs ε₁ near −3.5 and a small ε₂.", "From 0.86 eV to 1.53 eV, ε₁ is negative for one polarisation and positive for another, and that is the widest of several such stretches. But to count as hyperbolic it has to be larger in size than ε₂ in both, and no such range is 0.05 eV wide. Within that stretch it comes nearest at 1.16 eV, where ε is −18 + 18i across c and 14 + 14i along c."]}, "run_times": {"this_property": ["r²SCAN single point with independent-particle optics (16 atoms, 6×6×6 k-mesh, 228 bands, k·p interpolation between the k-points): 2.7 min on 4 vCPUs (AMD EPYC)."]}}